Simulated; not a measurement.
{"formula": "CaWO4", "space_group": "I4_1/a", "property": "sound speeds, the Debye temperature, and rough estimates of the thermal conductivity", "method": {"name": "Christoffel's equation for sound, starting from the crystal as relaxed in vdW-DF2", "program": "VASP 6.6.1", "run_in": "vdW-DF2", "by_quantity": ["Debye temperature, longitudinal speed of sound, transverse speed of sound: vdW-DF2, from the elastic constants"], "in_general": "The elastic constants, from strained cells in the ground state's own method, give the speeds and the Debye temperature. Cahill's model gives the conductivity of a glass, and Slack's formula a rough one for the crystal, with no scattering calculated and the anharmonicity guessed from Poisson's ratio. In our test on 51 measured crystals, with r²SCAN's elastic constants, Slack's was typically off by a factor of 2.6, either way. The ground state's own program gives the stresses. Our own scripts fit the elastic constants to them, and apply the published formulas."}, "values": {"longitudinal_sound_speed_of_a_polycrystal_in_km/s": 4.66, "shear_sound_speed_of_a_polycrystal_in_km/s": 2.52, "Debye_mean_of_the_sound_speeds_in_km/s": 2.8, "highest_sound_speed_in_any_direction_in_km/s": 5.04, "lowest_sound_speed_in_any_direction_in_km/s": 2.3, "acoustic_impedance_of_a_polycrystal_in_MRayl": 26.7, "Debye_temperature_from_the_elastic_constants_in_K": 346, "least_lattice_thermal_conductivity_at_300_K_by_Cahill's_model_in_W/(m_K)": 0.85, "lattice_thermal_conductivity_at_300_K_by_Slack's_formula_in_W/(m_K)": 3.1}, "structure": {"origin_choice": 2, "cell": {"a": 5.353, "c": 11.669}, "sites": [["Ca", "4a", 0, 0.25, 0.125], ["W", "4b", 0, 0.25, 0.625], ["O", "16f", 0.1491, 0.0057, 0.7098]], "relaxed_in": "vdW-DF2", "starting_structure": "a measured one from the Crystallography Open Database"}, "notes_on_the_results": {"notes": ["Sound, from the elastic constants by VASP's vdW-DF2: in a polycrystal 4.66 km/s lengthwise and 2.52 in shear, from a bulk modulus of 75.9 GPa, a shear modulus of 36.2 GPa and a density of 5.72 g/cm³. Its acoustic impedance is 26.7 MRayl.", "The three waves' speeds in km/s are 4.89, 2.61 and 2.37 along a; 4.54, 2.37 and 2.37 along c. Over all directions they range from 2.30 to 5.04.", "Debye temperature: 346 K, from a mean speed of 2.80 km/s, which is over the single crystal's directions and weights the slowest waves most.", "Cahill's model gives 0.85 W/(m K) at 300 K for the conductivity that its lattice would have as a glass, which is roughly the least that it could have.", "Slack's formula gives 3.1 W/(m K) at 300 K, for 12 atoms in the primitive cell and a Grüneisen parameter of 1.74, which is only guessed from Poisson's ratio, 0.29. No scattering of phonons was calculated."]}, "run_times": {"this_calculation": ["The learned potential PET-OMat, finite-difference Hessian to precondition DFT's relaxation, 5 runs (12 atoms): 9 to 13 s each on 4 vCPUs (AMD EPYC), summing to 56 s.", "VASP, vdW-DF2 relaxation in a fixed cell for the elastic constants, 5 runs (12 atoms, 128 k-points): from 1.7 min (2 steps) to 11 min (4 steps) on 16 vCPUs, summing to 33 min.", "Together these used 8.9 vCPU-hours."]}}